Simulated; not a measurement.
{"formula": "PdCu3Al4", "space_group": "P4/mmm", "property": "optical response and colour of a metal", "method": {"name": "r²SCAN", "program": "dft", "known_error": "In our tests on 21 metals, its reflectance near 633 nm missed the measured one by 4 percentage points in the median, but by 19 to 28 in copper, TiN and AuAl₂, and in an earlier test by 38 in VN."}, "notes": ["The spectrum is that of independent particles, without local fields or spin–orbit coupling. The free electrons' damping isn't calculated, but taken as 0.1 eV. The transitions between bands are smeared by 0.1 eV, and their lifetimes, which would smooth peaks and dips, are left out.", "A reflectance is a flat surface's at normal incidence, and the colour is that of its mirror reflection in daylight. They and ε are means over polarisations. The film is free-standing and has that mean ε, and the sunlight is AM1.5G. The sphere is far smaller than the wavelength, and a value for a range is a mean over photon energy.", "r²SCAN puts the filled d bands of Cu too high, so any transitions from them begin too low, in a true metal by some tenths of an eV.", "The lowest plasmon is taken as the first energy at which ε₁ rises through zero with an ε₂ under 2, or under 5 if that zero is sharp. The strongest peak of energy loss can lie far higher. Over 8 eV ε₁ often grazes zero, so the plasmon can be many eV wide, and another zero could have counted. Its energy hasn't been tested against measurement."], "structure": {"cell": {"a": 3.009, "c": 11.695}, "sites": [["Pd", "1a", 0, 0, 0], ["Cu", "1b", 0, 0, 0.5], ["Cu", "2g", 0, 0, 0.2573], ["Al", "2h", 0.5, 0.5, 0.1314], ["Al", "2h", 0.5, 0.5, 0.377]], "relaxed_in": "r²SCAN", "starting_structure": "a calculated one from the Alexandria database"}, "values": {"unscreened_plasma_energy_of_free_electrons_eV": 5.77, "least_unscreened_plasma_energy_over_polarisations_eV": 4.08, "polarisation_of_plasmon_and_onset": "across c", "lowest_plasmon_eV": 16.66, "interband_onset_eV": null, "reflectance_percent": {"450 nm": 67, "550 nm": 71, "633 nm": 69, "650 nm": 69}, "permittivity_at_633_nm": {"ε1": -12, "ε2": 31}, "interband_ε2": {"0.5 eV": 52, "0.75 eV": 56, "1 eV": 40, "1.25 eV": 36, "1.5 eV": 39, "2 eV": 30, "3 eV": 13, "5 eV": 5.5}, "plasmonic_quality_−ε1/ε2_at_633_nm": 0.4, "colour_CIELAB": {"L*": 87, "a*": -1, "b*": 2, "C*": 2}, "sunlight_absorbed_by_an_opaque_piece_percent": 30, "daylight_through_a_10_nm_film_percent": 15, "width_of_hyperbolic_range_eV": 0.0, "absorption_of_a_small_sphere_in_water_um2_per_um3": {"400 to 700 nm": 11, "700 to 1350 nm": 3.5}, "mean_interband_ε2_from_800_to_2500_nm": 44}, "ground_state": {"method": "r²SCAN", "program": "dft", "energy_above_hull_meV_per_atom": 37, "magnetic_order": "none"}, "notes_on_the_results": {"notes": ["The free electrons' plasma energy is 5.77 eV (6.5 across c and 4.1 along c). The plasmon is given for light polarised across c, where the crystal conducts best. With the transitions between bands, the lowest plasmon lies at 16.66 eV, where that polarisation's ε₁ rises through zero and ε₂, with the free electrons' part, is 0.70.", "For light polarised across c, the ε₂ of the transitions between bands is already over 1 at 0.3 eV, the lowest energy that is looked at, so no onset is given. A clear window, in which it stays under 1 just above the plasmon, is looked for only where the plasmon lies under 5 eV.", "At 633 nm, depending on the polarisation, it reflects 70% across c and 66% along c, a contrast of 4 points.", "The absorption of a small sphere of it in water has no strong, clear peak between 0.5 and 5 eV, but rises to 92 μm² per μm³ by 5 eV. The sphere's plasmon needs ε₁ near −3.5 and a small ε₂.", "From 1.16 eV to 1.59 eV, ε₁ is negative for one polarisation and positive for another, and that is the widest of several such stretches. But to count as hyperbolic it has to be larger in size than ε₂ in both, and no such range is 0.05 eV wide. Within that stretch it comes nearest at 1.28 eV, where ε is −12 + 38i across c and 6.1 + 39i along c."]}, "run_times": {"this_property": ["r²SCAN single point with independent-particle optics (8 atoms, 588 k-points, 147-point k-mesh for the optics, 84 bands, k·p interpolation between the k-points): 52 s on 4 vCPUs (AMD EPYC)."]}}